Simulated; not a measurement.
{"formula": "Ti3PoCl7", "space_group": "P3m1", "property": "band gap", "method": {"name": "HSE06, without phonons or spin–orbit coupling, but for the values that name the coupling", "program": "dft", "known_error": "In our tests on 44 magnetic insulators of 3d metals, HSE06 missed the measured gap, mostly an edge of absorption, by 0.7 eV on average, and was usually too wide."}, "notes": ["The least direct gap is taken within one spin.", "HSE06's band edges were sought on its k-mesh, at points where the ground state's bands lie at or near their edges, and where its own levels pointed to a narrower gap. So a place that symmetry doesn't fix is usually taken from those bands, and is only rough.", "HSE06 can hold up moments and open a false gap in a compound that is really a metal, as many with one d electron or a mixed valence are.", "That is with the moments along c, and is only an estimate, since a magnet's band edges may be other states in the two methods.", "Coordinates of k are in the reciprocal axes of the conventional cell.", "The remaining notes are on the crystal's structure and ground state.", "Nearly all the compounds of Po from which the hull is built are copies of like elements' compounds, so a missing competing phase is likelier than usual.", "r²SCAN+U+rVV10 can choose the wrong magnetic order, or give one to a crystal that really has none.", "A U can give moments to a compound with one d electron that really has none, as it does the metal SrVO₃, and VO₂, whose ions really pair."], "caution": "Some of these results are doubtful; see the notes after them.", "structure": {"cell": {"a": 7.252, "c": 6.365}, "sites": [["Ti", "3d", 0.1631, 0.8369, 0], ["Po", "1a", 0, 0, 0.3049], ["Cl", "1b", "1/3", "2/3", 0.766], ["Cl", "3d", 0.4921, 0.5079, 0.2017], ["Cl", "3d", 0.8387, 0.1613, 0.7885]], "relaxed_in": "r²SCAN+U+rVV10 (U = 1.4 eV on Ti)", "starting_structure": "a guess, made by putting other elements into another crystal's structure, with its cell estimated from like compounds, by learned potentials and a fit to DFT's volumes"}, "values": {"band_gap_eV": 2.15, "gap_type": "indirect", "valence_top_at": "L", "conduction_bottom_at": "near k = (0, 0, 0.25)", "least_direct_gap_eV": 2.25, "least_direct_gap_at": "near k = (0.33, 0, 0.25)", "band_gap_with_spin_orbit_eV": 1.95, "sizes_of_the_largest_moments_within_atomic_spheres_μB": {"Ti": 0.84}}, "ground_state": {"method": "r²SCAN+U+rVV10", "program": "dft", "energy_above_hull_meV_per_atom": 65, "band_gap_eV": 1.12, "band_gap_with_spin_orbit_eV": 0.92, "magnetic_order": "ferromagnetic", "kind_of_order_is_decided_in_this_method": false}, "notes_on_the_results": {"notes": ["Those differ slightly, which adds to the error of any difference between the runs, and can by itself fail a check.", "Both edges belong to the majority spin.", "HSE06 was started in more than one way, since it can stay in whichever state of an open shell it begins with.", "The run that is given began from a filling of the orbitals that a search in PBEsol+U had found, with a U on the d or f orbitals in its semilocal first stage alone.", "It ends 1.6 meV per atom below the state that HSE06 reaches from r²SCAN+U+rVV10's moments alone, on the same structure, though in another build of the DFT code.", "Its orbitals have less symmetry than the structure, which wasn't relaxed in that state.", "A distortion would probably widen the gap, and an edge may lie at only some of the k-points that the structure makes equivalent.", "Another state of the electrons lies only 1.6 meV per atom above this one in HSE06, and has a gap of about 1.9 eV, so the result hangs on a very small difference in energy.", "The gap with spin–orbit coupling is HSE06's, less the 0.20 eV that the coupling takes from the gap in r²SCAN+U+rVV10 on this structure.", "The remaining notes are on the crystal's structure and ground state.", "The magnetic order is undecided, since the lowest states are too close to rank with confidence.", "The gap depends on the order: in r²SCAN+U+rVV10 and on the same k-points, another state, with opposed spins and no net moment, has a gap that is 0.07 eV wider."]}, "run_times": {"this_property": ["HSE06 single point with band energies (11 atoms, 36 k-points, bands at 2 k-points, spin-polarised): 1.9 min on 16 vCPUs (Intel Xeon).", "PBEsol+U single point (11 atoms, 9 k-points, spin-polarised): 26 s on 4 vCPUs (Intel Xeon).", "PBEsol+U single point (11 atoms, 9 k-points, spin-polarised): 6 s on 16 vCPUs (Intel Xeon).", "PBEsol+U search for the lowest filling of the orbitals (11 atoms, 9 k-points, spin-polarised, light settings): 2.8 min on 4 vCPUs (Intel Xeon).", "HSE06 single point with band energies (11 atoms, 36 k-points, bands at 2 k-points, spin-polarised): 7.4 min on 16 vCPUs (Intel Xeon).", "Together these used 2.7 vCPU-hours."]}}